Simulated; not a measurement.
{"formula": "Ra4LaIr3O12", "space_group": "C2/m", "property": "refractive index and optical absorption", "method": {"name": "r²SCAN by independent particles, moved to HSE06's gap, without excitons, local fields, phonons or spin–orbit coupling", "program": "dft", "known_error": "Our tests don't cover a spectrum that fails its checks."}, "notes": ["Coordinates of k are in the reciprocal axes of the conventional cell.", "The remaining notes are on the crystal's structure and ground state.", "Nearly all the compounds of Ra from which the hull is built are copies of like elements' compounds, so a missing competing phase is likelier than usual.", "The ground state's two gaps alone don't show whether spin–orbit coupling has inverted the bands.", "The magnetic orders were compared without spin–orbit coupling, which is strong on Ir, and can change which is lowest.", "r²SCAN can choose the wrong magnetic order, or give one to a crystal that really has none."], "caution": "Some of these results are doubtful; see the notes after them.", "structure": {"cell": {"a": 10.399, "b": 6.089, "c": 10.602, "beta": 109.31}, "sites": [["Ra", "4i", 0.1295, 0, 0.3904], ["Ra", "4i", 0.2843, 0, 0.8516], ["La", "2a", 0, 0, 0], ["Ir", "2d", 0, 0.5, 0.5], ["Ir", "4i", 0.4173, 0, 0.2475], ["O", "4i", 0.2286, 0, 0.1378], ["O", "4i", 0.3881, 0, 0.6243], ["O", "8j", 0.044, 0.2693, 0.863], ["O", "8j", 0.1133, 0.2648, 0.6243]], "relaxed_in": "r²SCAN", "starting_structure": "a guess, made by putting other elements into another crystal's structure, with its cell estimated from like compounds, by learned potentials and a fit to DFT's volumes"}, "values": {"refractive_index_at_589_nm": null, "onset_of_direct_absorption_at_1_per_μm_eV": null}, "ground_state": {"method": "r²SCAN", "program": "dft", "energy_above_hull_meV_per_atom": 0, "magnetic_order": "antiferromagnetic"}, "notes_on_the_results": {"notes": ["The unshifted direct gap is under 0.15 eV. The dipoles grow as one over that gap, and a shift doesn't shrink them, so the absorption near the edge can be far too high. So none of the figures in these notes is given as a value.", "Optical spectrum by independent particles, in the DFT code with r²SCAN, without excitons, local fields, phonons or spin–orbit coupling. Every transition is moved up by 1.18 eV, which makes the least direct gap 1.31 eV, as in HSE06. That is also its band gap, to within 0.02 eV.", "The transition across r²SCAN's least direct gap, at a point near k = (0, 0.39, 0.48), is weak: its Kane energy 2|p|²/m is 0.08 eV, as a mean over polarisations. No transition at that point up to 3.0 eV higher has a mean Kane energy of 1 eV. But absorption is strong just above that gap, from transitions at other k-points, so this one doesn't describe the edge, which is given no Kane energy.", "Averaged over polarisations, absorption reaches 1 per μm (10⁴ cm⁻¹) at 1.31 eV, which is 0.01 eV above the band gap of 1.29 eV, and 10 per μm at 1.31 eV. At 589 nm (2.10 eV) it is 8.4 per μm.", "Up to 8 eV, the mean ε₂, smoothed by 0.1 eV, has peaks of 12 at 1.4 eV, 11 at 2.6 eV, 1.4 at 4.1 eV and 7.3 at 6.8 eV.", "With the ions held, the mean permittivity is 8.79 in the static limit, for a long-wave index of 2.96 and a birefringence of 0.710. At 589 nm the mean refractive index is 2.35 (0.82 at 8° from a, 1.75 along b and 3.59 nearly perpendicular to the ab plane), with a birefringence of 2.776. That photon's energy lies above the direct gap, so the index there is the real part of a complex one, and can change fast with the wavelength. The mean index rises by 1.3374 from 656 to 486 nm, for an Abbe number of 1.0, which doesn't count, since the crystal absorbs at or near those wavelengths.", "Sunlight (AM1.5G) offers 36.0 mA/cm² above the band gap of 1.29 eV, of which a film 500 nm thick on a mirror, with no reflection at its front, absorbs 35.7. With only the radiative loss of a perfect absorber with that gap, the film's efficiency would be 32.8%.", "The shift exceeds the gap that it corrects, so the strength of the absorption near the edge is uncertain. In a magnet one shift for all transitions is crude, and those within an ion's own shell, which colour many such crystals, are missing. If p, d or f levels of Ir form a band edge, spin–orbit coupling mixes them, which can brighten a weak or forbidden transition, though not one that parity forbids. r²SCAN misplaces the f levels of La, so the transitions from or to them are unreliable.", "HSE06 can hold up moments and open a false gap in a compound of a 4d or 5d metal that is really a metal, as many ruthenates and molybdates are.", "The remaining notes are on the crystal's structure and ground state.", "Against the structure on which the magnetic orders were first compared, the lowest one's relaxation strains the crystal by up to 1.0% and shifts atoms by up to 0.08 Å.", "Without a U, the gap in r²SCAN of a compound with moments on an open d shell can be several times too narrow."]}, "run_times": {"this_property": ["HSE06 single point with band energies (20 atoms, 18 k-points, bands at 9 k-points, spin-polarised): 2.8 min on 32 vCPUs (Intel Xeon).", "r²SCAN single point with independent-particle optics, 2 runs (20 atoms, 256 k-points, spin-polarised): 94 s (1 k-point for the optics, 71 empty bands) and 28 min (113 empty bands, k·p interpolation between the k-points) on 16 vCPUs (AMD EPYC).", "Together these used 9.5 vCPU-hours."]}}